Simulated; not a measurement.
{"series": "Ions by the loss of X from ReX2, in the gas", "what_changes": "the ligand X", "about": "These values are gathered from the members' own records, and the series may have further members that aren't given here. A pair of members is compared in the methods that have both. The methods disagree on it if two put it in opposite orders, each by more than any stated margin, and it's otherwise too close to tell if one is within that margin. Signs are counted likewise. A percentage is null where the mean size is within the margin. Agreement between methods doesn't show that they're right.", "quantities": [{"quantity": "the threshold at 0 K of dissociative attachment, with the electron on what is lost, in eV", "methods_and_checks": ["A threshold is the least energy that an electron has to bring for the parts at rest, with no barrier or resonance calculated, and a negative one means that the step gives out energy. Single points in PySCF, in a triple-zeta basis with diffuse functions (quadruple zeta for CCSD(T)), on ωB97X-D3(BJ) structures, with a shared spin–orbit shift and, unless the value is vertical, zero-point energy. A member may never have been made. Each ion has the lowest form that any start reached. Other isomers weren't searched for, and may lie lower. Thresholds of attachment aren't checked against measurements."], "members": [{"member": "e⁻ + ReH2 → ReH + H⁻ (X = H)", "note": "The quartet of ReH2 lies too close to its sextet to be sure of its spin.", "ωB97M-V": 1.72, "PBE0-D3(BJ)": 2.12, "r²SCAN-D4": 2.17, "B2GP-PLYP-D3(BJ)": 1.95, "CCSD(T)": 1.88}, {"member": "e⁻ + ReF2 → ReF + F⁻ (X = F)", "note": "The methods disagree on the spin of ReF: the septet is lower in r²SCAN-D4, by up to 0.07 eV. The relaxed ReF is taken as the quintet in every method.", "ωB97M-V": 1.78, "PBE0-D3(BJ)": 2.23, "r²SCAN-D4": 2.39, "B2GP-PLYP-D3(BJ)": 1.94, "CCSD(T)": 1.99}, {"member": "e⁻ + ReCl2 → ReCl + Cl⁻ (X = Cl)", "note": "The methods disagree on the spin of ReCl: in CCSD(T) the septet, at the anion's structure, is 0.11 eV below the relaxed quintet that is given, in electronic energy. The methods disagree on the spin of ReCl: the septet is lower in PBE0-D3(BJ) and r²SCAN-D4, by up to 0.31 eV. The relaxed ReCl is taken as the quintet in every method.", "ωB97M-V": 0.67, "PBE0-D3(BJ)": 1.1, "r²SCAN-D4": 1.2, "B2GP-PLYP-D3(BJ)": 0.89, "CCSD(T)": 0.89}, {"member": "e⁻ + ReBr2 → ReBr + Br⁻ (X = Br)", "note": "The methods disagree on the spin of ReBr: the quintet is lower in ωB97M-V, by up to 0.07 eV. The relaxed ReBr is taken as the septet in every method.", "ωB97M-V": 0.8, "PBE0-D3(BJ)": 0.86, "r²SCAN-D4": 0.83, "B2GP-PLYP-D3(BJ)": 0.93, "CCSD(T)": 0.7}, {"member": "e⁻ + ReI2 → ReI + I⁻ (X = I)", "note": "The quintet of ReI lies too close to its septet to be sure of its spin.", "ωB97M-V": 0.43, "PBE0-D3(BJ)": 0.51, "r²SCAN-D4": 0.46, "B2GP-PLYP-D3(BJ)": 0.64, "CCSD(T)": 0.34}, {"member": "e⁻ + Re(OH)2 → Re(OH) + OH⁻ (X = OH, hydroxo)", "note": "The doublet of Re(OH)2 lies too close to its quartet to be sure of its spin.", "ωB97M-V": 2.86, "PBE0-D3(BJ)": 2.95, "r²SCAN-D4": 3.03, "B2GP-PLYP-D3(BJ)": 2.85, "CCSD(T)": 2.72}], "agreement": {"margin": 0.05, "all methods": {"on_each_member's_sign": {"agree": 6, "disagree": 0}, "on_each_pair's_order": {"agree": 13, "disagree": 1, "too_close_to_tell": 1}}, "PBE0-D3(BJ) against ωB97M-V": {"on_each_member's_sign": {"agree": 6, "disagree": 0}, "on_each_pair's_order": {"agree": 14, "disagree": 1}, "mean_difference": 0.252, "mean_absolute_difference_as_percent_of_the_mean_size": 18.3, "mean_absolute_difference_in_changes_between_members_as_percent_of_their_mean_size": 20.2}, "r²SCAN-D4 against ωB97M-V": {"on_each_member's_sign": {"agree": 6, "disagree": 0}, "on_each_pair's_order": {"agree": 14, "disagree": 1}, "mean_difference": 0.303, "mean_absolute_difference_as_percent_of_the_mean_size": 22.0, "mean_absolute_difference_in_changes_between_members_as_percent_of_their_mean_size": 28.5}, "B2GP-PLYP-D3(BJ) against ωB97M-V": {"on_each_member's_sign": {"agree": 6, "disagree": 0}, "on_each_pair's_order": {"agree": 13, "disagree": 0, "too_close_to_tell": 2}, "mean_difference": 0.157, "mean_absolute_difference_as_percent_of_the_mean_size": 11.6, "mean_absolute_difference_in_changes_between_members_as_percent_of_their_mean_size": 9.3}, "CCSD(T) against ωB97M-V": {"on_each_member's_sign": {"agree": 6, "disagree": 0}, "on_each_pair's_order": {"agree": 14, "disagree": 1}, "mean_difference": 0.0433, "mean_absolute_difference_as_percent_of_the_mean_size": 11.1, "mean_absolute_difference_in_changes_between_members_as_percent_of_their_mean_size": 18.2}}}, {"quantity": "the threshold at 0 K of dissociative ionisation, in eV", "methods_and_checks": ["A threshold is the least energy that an electron has to bring for the parts at rest, with no barrier or resonance calculated, and a negative one means that the step gives out energy. Single points in PySCF, in a triple-zeta basis with diffuse functions (quadruple zeta for CCSD(T)), on ωB97X-D3(BJ) structures, with a shared spin–orbit shift and, unless the value is vertical, zero-point energy. A member may never have been made. Each ion has the lowest form that any start reached. Other isomers weren't searched for, and may lie lower. The check that follows covers only the members that are marked as within it. On 16 measured thresholds of dissociative ionisation (of halomethanes, three hydrides and three carbonyls), ωB97M-V is off by a mean of 0.25 eV (2.1%), which passes the limit of 3% that was set beforehand, as do its trends."], "members": [{"member": "e⁻ + ReH2 → ReH⁺ + H + 2 e⁻ (X = H)", "note": "The quartet of ReH2 lies too close to its sextet to be sure of its spin.", "ωB97M-V": 10.09, "PBE0-D3(BJ)": 9.97, "r²SCAN-D4": 10.05, "B2GP-PLYP-D3(BJ)": 9.91, "CCSD(T)": 9.98}, {"member": "e⁻ + ReF2 → ReF⁺ + F + 2 e⁻ (X = F)", "ωB97M-V": 13.55, "PBE0-D3(BJ)": 13.51, "r²SCAN-D4": 13.64, "B2GP-PLYP-D3(BJ)": 13.57, "CCSD(T)": 13.57}, {"member": "e⁻ + ReCl2 → ReCl⁺ + Cl + 2 e⁻ (X = Cl)", "ωB97M-V": 12.39, "PBE0-D3(BJ)": 12.38, "r²SCAN-D4": 12.43, "B2GP-PLYP-D3(BJ)": 12.35, "CCSD(T)": 12.34}, {"member": "e⁻ + ReBr2 → ReBr⁺ + Br + 2 e⁻ (X = Br)", "ωB97M-V": 11.65, "PBE0-D3(BJ)": 11.71, "r²SCAN-D4": 11.77, "B2GP-PLYP-D3(BJ)": 11.71, "CCSD(T)": 11.66}, {"member": "e⁻ + ReI2 → ReI⁺ + I + 2 e⁻ (X = I)", "ωB97M-V": 10.85, "PBE0-D3(BJ)": 10.91, "r²SCAN-D4": 10.92, "B2GP-PLYP-D3(BJ)": 10.92, "CCSD(T)": 10.8}, {"member": "e⁻ + Re(OH)2 → Re(OH)⁺ + OH + 2 e⁻ (X = OH, hydroxo)", "note": "The spin–orbit shift, which is only rough for a transition metal's ions, is 0.45 eV for this value. The doublet of Re(OH)2 lies too close to its quartet to be sure of its spin.", "ωB97M-V": 12.5, "PBE0-D3(BJ)": 12.1, "r²SCAN-D4": 12.14, "B2GP-PLYP-D3(BJ)": 12.39, "CCSD(T)": 12.28}], "agreement": {"margin": 0.05, "all methods": {"on_each_member's_sign": {"agree": 6, "disagree": 0}, "on_each_pair's_order": {"agree": 14, "disagree": 1}}, "PBE0-D3(BJ) against ωB97M-V": {"on_each_member's_sign": {"agree": 6, "disagree": 0}, "on_each_pair's_order": {"agree": 14, "disagree": 1}, "mean_difference": -0.075, "mean_absolute_difference_as_percent_of_the_mean_size": 1.0, "mean_absolute_difference_in_changes_between_members_as_percent_of_their_mean_size": 12.5}, "r²SCAN-D4 against ωB97M-V": {"on_each_member's_sign": {"agree": 6, "disagree": 0}, "on_each_pair's_order": {"agree": 14, "disagree": 1}, "mean_difference": -0.0133, "mean_absolute_difference_as_percent_of_the_mean_size": 1.0, "mean_absolute_difference_in_changes_between_members_as_percent_of_their_mean_size": 12.3}, "B2GP-PLYP-D3(BJ) against ωB97M-V": {"on_each_member's_sign": {"agree": 6, "disagree": 0}, "on_each_pair's_order": {"agree": 14, "disagree": 0, "too_close_to_tell": 1}, "mean_difference": -0.03, "mean_absolute_difference_as_percent_of_the_mean_size": 0.7, "mean_absolute_difference_in_changes_between_members_as_percent_of_their_mean_size": 7.9}, "CCSD(T) against ωB97M-V": {"on_each_member's_sign": {"agree": 6, "disagree": 0}, "on_each_pair's_order": {"agree": 14, "disagree": 1}, "mean_difference": -0.0667, "mean_absolute_difference_as_percent_of_the_mean_size": 0.6, "mean_absolute_difference_in_changes_between_members_as_percent_of_their_mean_size": 6.8}}}, {"quantity": "the threshold at 0 K of dissociative attachment, with the electron on what remains, in eV", "methods_and_checks": ["A threshold is the least energy that an electron has to bring for the parts at rest, with no barrier or resonance calculated, and a negative one means that the step gives out energy. Single points in PySCF, in a triple-zeta basis with diffuse functions (quadruple zeta for CCSD(T)), on ωB97X-D3(BJ) structures, with a shared spin–orbit shift and, unless the value is vertical, zero-point energy. A member may never have been made. Each ion has the lowest form that any start reached. Other isomers weren't searched for, and may lie lower. Thresholds of attachment aren't checked against measurements."], "members": [{"member": "e⁻ + ReH2 → ReH⁻ + H (X = H)", "note": "The quartet of ReH2 lies too close to its sextet to be sure of its spin.", "ωB97M-V": 1.74, "PBE0-D3(BJ)": 1.91, "r²SCAN-D4": 2.0, "B2GP-PLYP-D3(BJ)": 1.77, "CCSD(T)": 1.76}, {"member": "e⁻ + ReF2 → ReF⁻ + F (X = F)", "ωB97M-V": 3.96, "PBE0-D3(BJ)": 4.26, "r²SCAN-D4": 4.45, "B2GP-PLYP-D3(BJ)": 4.13, "CCSD(T)": 4.01}, {"member": "e⁻ + ReCl2 → ReCl⁻ + Cl (X = Cl)", "ωB97M-V": 2.7, "PBE0-D3(BJ)": 3.07, "r²SCAN-D4": 3.18, "B2GP-PLYP-D3(BJ)": 2.84, "CCSD(T)": 2.7}, {"member": "e⁻ + ReBr2 → ReBr⁻ + Br (X = Br)", "ωB97M-V": 1.97, "PBE0-D3(BJ)": 2.43, "r²SCAN-D4": 2.55, "B2GP-PLYP-D3(BJ)": 2.23, "CCSD(T)": 2.04}, {"member": "e⁻ + ReI2 → ReI⁻ + I (X = I)", "ωB97M-V": 1.24, "PBE0-D3(BJ)": 1.73, "r²SCAN-D4": 1.8, "B2GP-PLYP-D3(BJ)": 1.57, "CCSD(T)": 1.31}, {"member": "e⁻ + Re(OH)2 → Re(OH)⁻ + OH (X = OH, hydroxo)", "note": "The spin–orbit shift, which is only rough for a transition metal's ions, is 0.47 eV for this value. The doublet of Re(OH)2 lies too close to its quartet to be sure of its spin.", "ωB97M-V": 3.86, "PBE0-D3(BJ)": 3.81, "r²SCAN-D4": 3.9, "B2GP-PLYP-D3(BJ)": 3.91, "CCSD(T)": 3.62}], "agreement": {"margin": 0.05, "all methods": {"on_each_member's_sign": {"agree": 6, "disagree": 0}, "on_each_pair's_order": {"agree": 15, "disagree": 0}}, "PBE0-D3(BJ) against ωB97M-V": {"on_each_member's_sign": {"agree": 6, "disagree": 0}, "on_each_pair's_order": {"agree": 15, "disagree": 0}, "mean_difference": 0.29, "mean_absolute_difference_as_percent_of_the_mean_size": 11.9, "mean_absolute_difference_in_changes_between_members_as_percent_of_their_mean_size": 17.6}, "r²SCAN-D4 against ωB97M-V": {"on_each_member's_sign": {"agree": 6, "disagree": 0}, "on_each_pair's_order": {"agree": 15, "disagree": 0}, "mean_difference": 0.402, "mean_absolute_difference_as_percent_of_the_mean_size": 15.6, "mean_absolute_difference_in_changes_between_members_as_percent_of_their_mean_size": 17.4}, "B2GP-PLYP-D3(BJ) against ωB97M-V": {"on_each_member's_sign": {"agree": 6, "disagree": 0}, "on_each_pair's_order": {"agree": 15, "disagree": 0}, "mean_difference": 0.163, "mean_absolute_difference_as_percent_of_the_mean_size": 6.3, "mean_absolute_difference_in_changes_between_members_as_percent_of_their_mean_size": 10.4}, "CCSD(T) against ωB97M-V": {"on_each_member's_sign": {"agree": 6, "disagree": 0}, "on_each_pair's_order": {"agree": 15, "disagree": 0}, "mean_difference": -0.005, "mean_absolute_difference_as_percent_of_the_mean_size": 2.9, "mean_absolute_difference_in_changes_between_members_as_percent_of_their_mean_size": 8.7}}}]}